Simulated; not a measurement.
{"formula": "ZrF4", "space_group": "C2/c", "property": "band gap under pressure", "method": {"name": "r²SCAN, from cells of slightly less and more volume with the shape and atoms relaxed, at 0 K", "program": "dft", "known_error": "In our tests of r²SCAN on nine mostly stiff crystals without moments, the gap's dE/d ln V was on average 1.0 eV from the measured one and its dE/dP 7 meV per GPa, though a soft crystal's error per GPa can be many times that."}, "notes": ["The remaining notes are on the crystal's structure and ground state.", "A real form can lie above another if it is made at high pressure or temperature. DFT can also misrank two forms, as r²SCAN puts rutile above anatase, and hcp Co above bcc.", "The gap of a halide in r²SCAN is typically 25 to 35% too narrow, by our tests."], "structure": {"cell": {"a": 11.826, "b": 9.976, "c": 7.729, "beta": 126.15}, "sites": [["Zr", "4e", 0, 0.214, 0.25], ["Zr", "8f", 0.2053, 0.4287, 0.8328], ["F", "4c", 0.25, 0.25, 0], ["F", "4e", 0, 0.6068, 0.25], ["F", "8f", 0.1095, 0.2925, 0.5754], ["F", "8f", 0.1172, 0.0541, 0.4556], ["F", "8f", 0.1183, 0.3794, 0.2827], ["F", "8f", 0.1232, 0.1534, 0.1502], ["F", "8f", 0.2121, 0.4707, 0.1063]], "relaxed_in": "r²SCAN", "starting_structure": "a calculated one from the Materials Project"}, "values": {"gap_slope_with_pressure_meV_per_GPa": 21.7, "gap_slope_with_log_volume_eV": -2.96, "least_direct_gap_slope_with_log_volume_eV": -2.95, "hydrostatic_bulk_modulus_GPa": 137}, "ground_state": {"method": "r²SCAN", "program": "dft", "energy_above_hull_meV_per_atom": 6, "band_gap_eV": 5.47, "magnetic_order": "none"}, "notes_on_the_results": {"notes": ["With 2% less and more volume (steps of 0.02 in ln V), and the shape and atoms relaxed, the pressure changes by +2.84 and −2.62 GPa, which is a bulk modulus of 137 GPa. Each 1% of volume changes a by 0.32%, b by 0.23% and c by 0.28%, and the angles too.", "The r²SCAN gap changes by +59 meV when squeezed and by −59 meV when stretched, so dE/d ln V is −2.96 eV and dE/dP is 21.7 meV per GPa.", "The least direct gap changes by +61 meV when squeezed and by −57 meV when stretched, so its dE/d ln V is −2.95 eV and its dE/dP is 21.6 meV per GPa.", "The remaining notes are on the crystal's structure and ground state.", "The crystal lies 6 meV per atom above another structure of this formula, a measured one (COD 2019609) in space group P2_1/c."]}, "run_times": {"this_property": ["r²SCAN relaxation in a fixed cell, 7 runs (30 atoms, 120 k-points): from 24 s to 47 s (both of those: 4 steps) on 16 vCPUs, summing to 3.5 min.", "r²SCAN single point with band energies, 3 runs (30 atoms, 3×3×3 k-mesh, bands at 49 k-points): 10 to 12 s each on 16 vCPUs (AMD EPYC), summing to 33 s.", "Together these used 65 vCPU-minutes."]}}